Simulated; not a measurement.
{"formula": "ScMnZn4", "space_group": "F-43m", "property": "orbital make-up of the electronic states", "method": {"name": "r²SCAN, with Löwdin's projections of the states", "program": "our DFT code", "known_error": "In our tests on 61 crystals, our DFT code and VASP agreed within 0.05 eV on a centre and 1 point on a share nine times in ten, but another choice of orbitals often changes a share by 10 to 60% of itself, and typically moves a centre by 0.1 eV, or by 0.3 for an early metal's d and 0.7 for a metal's p."}, "notes": ["Our DFT code projects the states on free atoms' orbitals, made orthogonal by Löwdin's method, and our own script averages over energy, so counts and shares are approximate.", "A shell's centre is the mean energy of the middle 80% of its filled states, over all its element's atoms, and its marks are the means around their 10% and 90% points. Its count includes its share of the bonds, so a formally empty shell has one too.", "In our tests against measurement (in arXiv:1505.05245 and arXiv:2007.11150), r²SCAN put the d states of Zn and Cd 1.6 to 3.2 eV too high.", "Energies are from the Fermi level, and states are counted down to −12 eV, or −17 for Sc 3d and Zn 3d. A shell may have gaps between its marks, so its centre is a mean and needn't be a level. Weight in a distant band can pull a mark far out, and the centre too.", "Densities of states are of both spins, and are converged to about 5%, except beside narrow peaks and in dips. Those at the Fermi level are averaged over about 0.1 eV, so beside a steep edge they take in its tail.", "The rest of the states lies in shells that aren't named, such as most elements' outer s, or in no orbital, as between the atoms. Most metals' empty p shells aren't projected on, so their neighbours' counts and shares take in part of that weight.", "The d shell of Sc is wide enough to take in part of the neighbours' states, so its weight in the filled states and at the Fermi level can be too high.", "The remaining notes are on the crystal's structure and ground state.", "r²SCAN can give a metal moments that are too large, or that the real one lacks, and can choose the wrong order."], "caution": "The crystal's structure or ground state is in some doubt; see the notes after the results.", "values": {"filled_shells": {"Sc 3d": {"electrons_per_atom": 2.2, "centre_eV": -2.0, "lower_mark_eV": -6.1, "upper_mark_eV": -0.3}, "Mn 3d": {"electrons_per_atom": 5.7, "centre_eV": -3.16, "lower_mark_eV": -4.0, "upper_mark_eV": -1.1}, "Zn 3d": {"electrons_per_atom": 10.0, "centre_eV": -7.81, "lower_mark_eV": -8.5, "upper_mark_eV": -7.3}}, "states_at_the_fermi_level_per_eV_per_atom": 0.43, "mean_states_per_eV_per_atom_in_ranges_from_the_fermi_level": {"−1.5 to 0 eV": 0.4, "−0.3 to 0 eV": 0.46, "0 to 0.3 eV": 0.49, "0 to 1.5 eV": 0.64}, "shares_at_the_fermi_level_percent": {"Sc 3d": 33, "Mn 3d": 29, "Zn 3d": 2, "the rest": 36}, "states_at_the_fermi_level_per_eV_per_atom_of_its_element": {"Sc 3d": 0.87, "Mn 3d": 0.75, "Zn 3d": 0.011}}, "structure": {"cell": {"a": 7.168}, "sites": [["Sc", "4a", 0, 0, 0], ["Mn", "4c", 0.25, 0.25, 0.25], ["Zn", "16e", 0.6249, 0.6249, 0.6249]], "relaxed_in": "r²SCAN", "starting_structure": "a calculated one from the Alexandria database"}, "ground_state": {"method": "r²SCAN", "program": "our DFT code", "energy_above_hull_meV_per_atom": 24, "magnetic_order": "antiferromagnetic"}, "notes_on_the_results": {"notes": ["Within 1.5 eV of the Fermi level the density of states, per eV and atom and averaged over about 0.1 eV, is highest (0.88) at +0.45 eV. It stays above half of that from +0.12 to +1.08 eV. Within 1.5 eV of the Fermi level it is lowest (0.34) at −0.45 eV.", "The remaining notes are on the crystal's structure and ground state.", "In its magnetic order, a distortion strains the crystal by up to 0.5% and shifts atoms by up to 0.03 Å, which is averaged out in the structure that is given."]}, "run_times": {"this_property": ["Our DFT code, r²SCAN single point with density of states (12 atoms, 8×8×8 k-mesh, 15×15×15 k-mesh for the density of states, spin-polarised): 56 s on 16 vCPUs (AMD EPYC)."]}}